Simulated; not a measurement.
{"formula": "NiPt", "space_group": "P2/m", "property": "magnetocrystalline anisotropy and orbital moments", "method": {"name": "r²SCAN with spin–orbit coupling, in the projected form, by second variation, summed by tetrahedra, without the spins' canting", "program": "dft", "known_error": "On 20 ferromagnetic metals in our tests, given their measured structures and orders, it had the measured easy direction for 16 and the anisotropy constant within a factor of two for 10, but another order can reverse its sign. r²SCAN has no unique form for spins that can tilt. On 60 random magnets with small cells, in the DFT code but with smearing, older PAW data and coarser k-meshes, the spin–orbit part in its multicollinear form, which we trust less, differed from the projected form's by a median of 21%, and had the other sign for 6."}, "notes": ["The anisotropy field is 2K/M, the magnetic hardness is √(K/μ₀M²), and the bound on the energy product is for a coercivity as large as that field.", "With so heavy an element, second variation can be a third off a self-consistent result.", "The anisotropy is for 0 K, and includes the dipolar energy. We haven't tested the orbital moments against measurements.", "An element's sites are numbered as they come in the structure.", "The remaining notes are on the crystal's structure and ground state.", "r²SCAN can give a metal moments that are too large, or that the real one lacks, and can choose the wrong order."], "caution": "The crystal's structure or ground state is in some doubt; see the notes after the results.", "values": {"anisotropy_constant_MJ_per_m3": 1.8, "anisotropy_energy_meV_per_magnetic_atom": 0.3, "easy_axis": "[4 0 −1]", "hard_axis": "[102]", "direction_is_clear_of_the_k_point_error": true, "anisotropy_field_T": 8.5, "magnetic_hardness_parameter": 2.83, "bound_on_the_energy_product_kJ_per_m3": 56, "spin_magnetisation_T": 0.53, "orbital_moments_μB": {"spins along [4 0 −1]": {"Ni1": 0.041, "Ni2": 0.017, "Ni3": 0.029, "Ni4": 0.034, "Pt1": 0.066, "Pt2": 0.085, "Pt3": 0.072}, "spins along b": {"Ni1": 0.01, "Ni2": 0.02, "Ni3": 0.012, "Ni4": 0.023, "Pt1": 0.078, "Pt2": 0.092, "Pt3": 0.081}}}, "measured": ["Measured on Ni0.5Pt0.5 (alloy, Fm-3m): saturation moment per atom 0.22 μB (average moment per atom)."], "structure": {"cell": {"a": 6.482, "b": 2.703, "c": 9.047, "beta": 91.53}, "sites": [["Ni", "1a", 0, 0, 0], ["Ni", "1c", 0, 0, 0.5], ["Ni", "2m", 0.3384, 0, 0.3275], ["Ni", "2n", 0.3324, 0.5, 0.088], ["Pt", "2m", 0.3351, 0, 0.8485], ["Pt", "2n", 0.0193, 0.5, 0.2522], ["Pt", "2n", 0.3309, 0.5, 0.5797]], "relaxed_in": "r²SCAN", "starting_structure": "a calculated one from the Alexandria database"}, "ground_state": {"method": "r²SCAN", "program": "dft", "energy_above_hull_meV_per_atom": 29, "magnetic_order": "ferromagnetic"}, "notes_on_the_results": {"notes": ["Spin–orbit coupling is added to the collinear state by second variation. In r²SCAN the spin moments within atomic spheres are Ni1 1.01, Ni2 1.02, Ni3 0.95, Ni4 0.98, Pt1 0.29, Pt2 0.34, Pt3 0.29 μB. The magnetic atoms are taken to be those of Ni1, Ni2, Ni3 and Ni4.", "The easiest direction is [4 0 −1]. Spins along b cost 0.296 meV per magnetic atom more, and along [102], the hardest, 0.379. The barrier between the first two is K = 1.80 MJ/m³, to within about 0.21 from the k-points and how they are summed.", "In meV per magnetic atom, the energy along b less that along [4 0 −1] is made of +0.329 from spin–orbit coupling in second variation with smearing, −0.031 from removing the smearing and −0.002 from the dipolar fields between the atoms (without a sample's shape). Half the change in each element's spin–orbit energy is Ni +0.017, Pt +0.318. That splits what two elements cause together equally between them, and would add up to the first part if second order were exact.", "Orbital moments are means over a site's atoms, projected on orthogonalised (Löwdin) atomic orbitals, in second variation, and positive where parallel to the atom's spin.", "The dipolar part is summed over the spin density of the run without spin–orbit coupling. It leaves out each atom's field on itself, taking an atom to be all the points that lie nearest to it.", "In its projected form, r²SCAN sees the spin density only along the direction that is being tested, so a tilt of the spins away from that direction has no exchange field. Symmetry lets the spins cant when they lie along some of these directions. The projected form leaves out the energy of that canting, which can exceed the whole anisotropy, and reverse its sign.", "The finest k-mesh has 7,290 points. The directions' energies are summed on it by tetrahedra, which have no smearing but converge more slowly with the k-mesh. The density, the spin and orbital moments and the elements' shares have a Gaussian smearing of 0.1 eV. The PAW data and the cutoff, of 627 eV, are the defaults of the DFT code.", "The remaining notes are on the crystal's structure and ground state.", "The crystal lies 29 meV per atom above another structure of this formula, one from the Materials Project in space group P4/mmm."]}, "run_times": {"this_property": ["r²SCAN single point (12 atoms, 270 k-points, spin-polarised): 57 s on 8 vCPUs (Intel Xeon).", "NumPy and SciPy, dipolar sum over the spin density: 6 s on 8 vCPUs (Intel Xeon).", "r²SCAN single point with force-theorem magnetic anisotropy, continued from the converged state, 2 runs (12 atoms, 270 k-points, spin-polarised): 6.8 min (2,160-point k-mesh for the non-self-consistent bands) and 19 min (7,290-point k-mesh for the non-self-consistent bands) on 8 vCPUs (Intel Xeon).", "Together these used 3.5 vCPU-hours."]}}